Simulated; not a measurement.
{"formula": "Na4CoO3", "space_group": "Cc", "property": "altermagnetism and spin splitting", "method": {"name": "r²SCAN+U (U = 2.3 eV on Co)", "program": "dft", "known_error": "Its classing of a given order agreed with a second analysis for all 137 antiferromagnets in our tests, so it is as sure as the calculated order and structure."}, "notes": ["In the calculated order, spins are opposed in all of the Co–Co pairs at 4.38 Å and in none at 5.47 Å. The real crystal's pattern can be another.", "The remaining notes are on the crystal's structure and ground state.", "In our tests on oxides, the gap in r²SCAN with a U missed measured ones by 0.5 eV on average, and was about as often too wide as too narrow.", "r²SCAN+U can choose the wrong magnetic order, or give one to a crystal that really has none."], "caution": "Some of these results are doubtful; see the notes after them.", "values": {"is_altermagnet": false, "largest_spin_moment_within_a_sphere_μB": 2.38, "best_other_order_less_best_altermagnet_meV_per_magnetic_atom": -0.4}, "structure": {"cell": {"a": 10.946, "b": 5.721, "c": 8.092, "beta": 113.69}, "sites": [["Na", "4a", 0, 0.1555, 0], ["Na", "4a", 0.0966, 0.3417, 0.6856], ["Na", "4a", 0.1968, 0.2122, 0.4044], ["Na", "4a", 0.2729, 0.3355, 0.0889], ["Co", "4a", 0.3693, 0.1459, 0.8056], ["O", "4a", 0.0333, 0.4917, 0.395], ["O", "4a", 0.2014, 0.0051, 0.6629], ["O", "4a", 0.3193, 0.4488, 0.8476]], "relaxed_in": "r²SCAN+U (U = 2.3 eV on Co)", "starting_structure": "a measured one from the Crystallography Open Database"}, "ground_state": {"method": "r²SCAN+U", "program": "dft", "energy_above_hull_meV_per_atom": 0, "magnetic_order": "antiferromagnetic"}, "notes_on_the_results": {"notes": ["It isn't an altermagnet, since a translation takes one spin's atoms to the other's, which makes the two spins' bands the same at every k-point. Of the orders that were searched, the best altermagnet lies within 0.5 meV per Co of it, which is too close to rank. That compares the best order of each sort on the structure and k-points of the search's rougher runs, and so leaves out what each gains by relaxing.", "The remaining notes are on the crystal's structure and ground state.", "The crystal's relaxation began in space group P1 with 16 atoms in the primitive cell, and ended within 0.03 Å of the higher symmetry of space group Cc."]}}